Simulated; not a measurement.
{"formula": "Cs3TlTe2O8", "space_group": "P-3m1", "property": "refractive index and optical absorption", "method": {"name": "r²SCAN by independent particles, moved to HSE06's gap, without excitons, local fields, phonons or spin–orbit coupling", "program": "dft", "known_error": "In our tests on 54 crystals with direct gaps over 1.2 eV, it missed the refractive index measured below the gap by 3% on average, while Abbe numbers were about a quarter too high, and absorption near the edge was often only half the measured."}, "notes": ["The onsets share the error of HSE06's gap. In our tests on 150 semiconductors to which it gave 1 to 4 eV, HSE06 missed the measured gap by 0.3 eV on average, and was up to about 1 eV too narrow in ionic ones.", "The remaining notes are on the crystal's structure and ground state.", "The gap in r²SCAN is typically 20 to 30% too narrow, by our tests."], "structure": {"cell": {"a": 6.598, "c": 8.475}, "sites": [["Cs", "1a", 0, 0, 0], ["Cs", "2d", "1/3", "2/3", 0.3393], ["Tl", "1b", 0, 0, 0.5], ["Te", "2d", "1/3", "2/3", 0.7898], ["O", "2d", "1/3", "2/3", 1.0037], ["O", "6i", 0.1844, 0.8156, 0.7097]], "relaxed_in": "r²SCAN", "starting_structure": "a calculated one from the Alexandria database"}, "values": {"refractive_index_at_long_wavelengths": 1.8, "electronic_permittivity": 3.23, "refractive_index_at_589_nm": 1.84, "refractive_index_at_589_nm_by_polarisation": {"across c": 1.83, "along c": 1.87}, "birefringence_at_long_wavelengths": 0.04, "birefringence_at_589_nm": 0.044, "abbe_number": 22, "onset_of_direct_absorption_at_1_per_μm_eV": 4.38, "onset_above_band_gap_eV": 0.48, "onset_of_direct_absorption_at_10_per_μm_eV": 4.42, "direct_absorption_at_589_nm_per_μm": 0, "efficiency_of_an_ideal_solar_cell_0.5_μm_thick_by_direct_absorption_percent": 0.0}, "ground_state": {"method": "r²SCAN", "program": "dft", "energy_above_hull_meV_per_atom": 23, "magnetic_order": "none"}, "notes_on_the_results": {"notes": ["Every transition is moved up by 0.82 eV, which makes the least direct gap 4.38 eV, as in HSE06. The band gap in HSE06 is 3.90 eV, and without phonons nothing is absorbed between the two.", "The transition across r²SCAN's least direct gap, at M, is allowed: its Kane energy 2|p|²/m is 1.61 eV, as a mean over polarisations (2.1 across c and 0.72 along c).", "Up to 11 eV, the mean ε₂, smoothed by 0.1 eV, has peaks of 3.8 at 4.6 eV, 2.9 at 5.6 eV, 2.1 at 7.2 eV and 3.7 at 8.5 eV."]}, "run_times": {"this_property": ["HSE06 single point with band energies (14 atoms, 18 k-points, bands at 2 k-points): 7 s on 16 vCPUs (AMD EPYC).", "r²SCAN single point with independent-particle optics (14 atoms, 72 k-points, 120 bands, k·p interpolation between the k-points): 46 s on 4 vCPUs (Intel Xeon).", "r²SCAN single point with independent-particle optics (14 atoms, 72 k-points, 1 k-point for the optics, 31 empty bands): 17 s on 4 vCPUs (Intel Xeon).", "Together these used 6.1 vCPU-minutes."]}}